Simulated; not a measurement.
{"title": "Dissociative adsorption, on bare cubic TaN(100), distorted: H₂O dissociates at a bond to H", "sort": "dissociative adsorption", "process": "Steps of this sort occur in chemical vapour and atomic layer deposition. These molecules and this surface are one of many combinations that were calculated for comparison, and need not be a working process.", "equation": "H₂O → OH* + H*", "notation": "A star marks what is bound to the surface.", "surface": "bare cubic TaN(100), distorted", "molecules": ["H₂O, water"], "series": [{"series": "on several surfaces: H₂O dissociates at a bond to H", "what_changes": "the surface", "here": "bare cubic TaN(100), distorted"}, {"series": "on bare cubic TaN(100), distorted: HY dissociates at a bond to H", "what_changes": "the molecule HY", "here": "H₂O"}], "method": {"slab": "The slab was cut from the bulk crystal, with 3 atomic layers. The lowest is held at the bulk's places. The best arrangements from annealing with the learned potential PET-MAD-S were at most 0.01 eV lower in DFT. The cell has r²SCAN+rVV10's own lattice constants. Real cubic TaN has vacancies. This perfect, thin slab distorts, which lifts one top N in four and lowers the energy by about 0.17 eV for each top Ta. That pattern is this cell's, not a measured one, and an adsorbate can change it. For this record DFT relaxed all but the 32 held atoms of the slab's 96 (Ta₄₈N₄₈), in a periodic cell of 12.41 by 12.41 Å at 90° (1.54 nm²) that is 20 Å high.", "dft": "Plane-wave PAW DFT in our DFT code, with a cutoff of 540 eV (around which the plane waves fade out), a 3×3 mesh of k-points centred on Γ, Gaussian smearing of 0.2 eV and a dipole correction. Each gas is one molecule in a box, at the same cutoff. Structures were converged on r²SCAN+rVV10's own forces, to 0.03 eV/Å unless a doubt says otherwise, by our optimiser, in which a learned potential only chooses the next point. Each energy is then a single point with a search for lower electronic states, magnetic ones included. The values in rev-vdW-DF2 and RPBE are such single points on r²SCAN+rVV10's structures, and not those methods' own minima or saddles. RPBE has no dispersion term, so can put a state that dispersion binds, as it does a large adsorbed molecule, far too high.", "search": "Paths were searched with the potential PET-MAD (PET-MAD-S 1.6, learned from r²SCAN without spin), with D3(BJ) added. From 8 choices of reacting atoms it relaxed 193 poses with the bonds half made, tried to climb from 20 of them to saddles, and drove the bonds from 20 other starts, and found 39 paths, repeats included. The choices were of these sorts: with the molecule's H brought to an N atom bonded to five Ta, and its O to a Ta atom bonded to five N; over one Ta atom; with the molecule's H brought to a Ta atom bonded to five N, and its O to a Ta atom bonded to five N. A second learned potential made 142 further searches for saddles and relaxed 200 poses of the adsorbed gas. The path that is given began as the second potential's proposal. 8 of the lowest paths were then tried in DFT. The record gives one that runs downhill from the gas if there is one, and otherwise the lowest, preferring those without side reactions. Each saddle has a negative curvature in DFT, and was followed down on both sides. A lower path, or another reaction altogether, may exist. Any barrier between the gas and the path's start wasn't searched for in DFT.", "zero_point_terms": "They are harmonic, from the vibrations of 13 atoms at and around the reacting bonds, with all the others held. Each is for r²SCAN+rVV10's own states, and needn't suit a method whose value is between others."}, "known_errors": ["This sort of step missed our check against measurements. Against 10 barriers from the gas to the dissociation of H₂, CH₄ and NH₃ on elemental metals, derived from experiments, r²SCAN+rVV10 was off by 0.34 eV on average (55% of their mean size), and too low in 9. Of 24 differences over 0.3 eV between those cases, r²SCAN+rVV10 had the right sign in 24, and was off by 0.26 eV (35%) on average. Most of the references are for a rigid face, where ours relaxes. That of H₂ on Ru is on the way in from the gas, where ours is a later saddle. No precursor was checked.", "In 97 random steps of this kind, searched with one potential, a second search with twice the tries found a path more than 0.1 eV lower, or one with no barrier, in 16, where barriers averaged 0.9 eV. Three slower ones hadn't ended, and neither search can find a mechanism that wasn't among its routes.", "On our structures, mostly of non-metals, VASP's single points repeated 133 of r²SCAN+rVV10's barriers to 0.008 eV on average (1% of their mean size), and 159 reaction energies to 0.012 eV (1%). A finer k-mesh moved such values by under 0.01 eV on average (under 1%), and by 0.17 eV at most.", "This face's energies depend on the slab's thickness. Molecules and reactions weren't tested so. ", "Energies are electronic ones, extrapolated to no smearing, with no zero-point, thermal or entropy terms and no spin–orbit coupling. They hold for this slab and coverage, and the slab's size wasn't varied for this case."], "doubts": ["Some of these results are doubtful; see the notes after them."], "reacting_bonds": {"site_and_mechanism": "with the molecule's H brought to an N atom bonded to five Ta, and its O to a Ta atom bonded to five N", "bonds_to_break": ["H98–O97"], "pairs_that_the_search_drew_together": ["H98–N89", "O97–Ta74"]}, "outcome": "One saddle was found on the path.", "values": [{"quantity": "barrier", "definition": "The energy of the saddle less that of the path's start.", "eV": {"r²SCAN+rVV10": 0.29, "rev-vdW-DF2": 0.27, "RPBE": 0.24}, "agreement": "The slab's 2 methods with dispersion span 0.02 eV, or 7% of r²SCAN+rVV10's value.", "zero_point_term_to_add_eV": {"r²SCAN+rVV10": -0.13}}, {"quantity": "saddle's energy from the gas", "definition": "The energy of the saddle less that of the reactants apart. It's negative where the saddle lies below the gas's level.", "eV": {"r²SCAN+rVV10": -0.81, "rev-vdW-DF2": -0.66, "RPBE": -0.2}, "agreement": "The slab's 2 methods with dispersion agree on the sign, and span 0.15 eV, or 19% of r²SCAN+rVV10's value. RPBE, without dispersion, has the same sign as r²SCAN+rVV10.", "zero_point_term_to_add_eV": {"r²SCAN+rVV10": -0.02}}, {"quantity": "reverse barrier", "definition": "The energy of the saddle less that of the path's end.", "eV": {"r²SCAN+rVV10": 0.94, "rev-vdW-DF2": 0.78, "RPBE": 0.85}, "agreement": "The slab's 2 methods with dispersion span 0.16 eV, or 17% of r²SCAN+rVV10's value.", "zero_point_term_to_add_eV": {"r²SCAN+rVV10": -0.12}}, {"quantity": "adsorption energy", "definition": "The energy of the path's start less that of the reactants apart. It's negative where the gas binds, before it reacts. Only places near the reacting sites were searched.", "eV": {"r²SCAN+rVV10": -1.1, "rev-vdW-DF2": -0.93, "RPBE": -0.45}, "agreement": "The slab's 2 methods with dispersion agree on the sign, and span 0.17 eV, or 15% of r²SCAN+rVV10's value. RPBE, without dispersion, has the same sign as r²SCAN+rVV10.", "zero_point_term_to_add_eV": {"r²SCAN+rVV10": 0.11}}, {"quantity": "reaction energy", "definition": "The energy of the path's end less that of the reactants apart. It's negative where the step releases energy. The product is the minimum in which this path ends, and may not be the lowest.", "eV": {"r²SCAN+rVV10": -1.75, "rev-vdW-DF2": -1.45, "RPBE": -1.05}, "agreement": "The slab's 2 methods with dispersion agree on the sign, and span 0.30 eV, or 17% of r²SCAN+rVV10's value. RPBE, without dispersion, has the same sign as r²SCAN+rVV10.", "zero_point_term_to_add_eV": {"r²SCAN+rVV10": 0.1}}, {"quantity": "reaction energy to the lowest product found", "definition": "The same equation's energy, to the lowest product of a separate search over sites and conformers, which a learned potential proposed and DFT relaxed. No path to that product was calculated. This case's series take this value. Its route or site, before it relaxed: over one Ta atom. In it Ta74 is bonded to O97, N86, N85, N90, N89 and N58; O97 is bonded to H99 and Ta74; H98 is bonded to Ta75.", "eV": {"r²SCAN+rVV10": -2.45, "rev-vdW-DF2": -2.03, "RPBE": -1.62}, "agreement": "The slab's 2 methods with dispersion agree on the sign, and span 0.42 eV, or 17% of r²SCAN+rVV10's value. RPBE, without dispersion, has the same sign as r²SCAN+rVV10."}], "rate_constants": {"about": "log₁₀ of rates in s⁻¹ over one saddle at one site, by harmonic transition-state theory. Each takes its method's energies, and r²SCAN+rVV10's quantum vibrations of the atoms that the zero-point terms cover, with those under 50 cm⁻¹ raised to that. The spread is that of the methods with dispersion. It isn't the whole error, since tunnelling, other paths, anharmonic motion and the other atoms' entropy are left out. None is given where a barrier is too low for the theory, or from a molecule that the method binds by under 3kT. They haven't been checked against measurements, and aren't rates of growth or etching.", "tables": [{"of": "From the path's start over the saddle. The molecule can desorb instead, so this doesn't rank gases by how readily they react.", "rates": [{"celsius": 100, "log10_per_second": {"r²SCAN+rVV10": 10.1, "rev-vdW-DF2": 10.4, "RPBE": 10.8}, "spread_in_decades": 0.3}, {"celsius": 200, "log10_per_second": {"r²SCAN+rVV10": 10.6, "rev-vdW-DF2": 10.9, "RPBE": 11.1}, "spread_in_decades": 0.3}, {"celsius": 300, "log10_per_second": {"r²SCAN+rVV10": 10.9, "rev-vdW-DF2": 11.1, "RPBE": 11.3}, "spread_in_decades": 0.2}, {"celsius": 400, "log10_per_second": {"r²SCAN+rVV10": 11.2, "rev-vdW-DF2": 11.3, "RPBE": 11.5}, "spread_in_decades": 0.1}]}, {"of": "Backwards from the path's end over the saddle.", "rates": [{"celsius": 100, "log10_per_second": {"r²SCAN+rVV10": 1.8, "rev-vdW-DF2": 3.9, "RPBE": 3.0}, "spread_in_decades": 2.1}, {"celsius": 200, "log10_per_second": {"r²SCAN+rVV10": 4.2, "rev-vdW-DF2": 5.8, "RPBE": 5.1}, "spread_in_decades": 1.6}, {"celsius": 300, "log10_per_second": {"r²SCAN+rVV10": 5.7, "rev-vdW-DF2": 7.1, "RPBE": 6.5}, "spread_in_decades": 1.4}, {"celsius": 400, "log10_per_second": {"r²SCAN+rVV10": 6.8, "rev-vdW-DF2": 8.0, "RPBE": 7.5}, "spread_in_decades": 1.2}]}]}, "notes": ["rev-vdW-DF2's values are less sure, since the program warned of the path's start and the saddle (density in vacuum).", "In rev-vdW-DF2 the atoms' moments differ much from r²SCAN+rVV10's in the surface before the step, the path's start, the saddle and the path's end.", "RPBE's values are less sure, since the program warned of the path's start, the saddle and the path's end (density in vacuum).", "In RPBE the atoms' moments differ much from r²SCAN+rVV10's in the surface before the step, the path's start, the saddle and the path's end."], "states": {"about": "All of these are r²SCAN+rVV10's, unless a key names another method. An atom's number is its place in the cell, and a bonded neighbour is any atom within about 1.3 times the sum of the covalent radii, which at a saddle can be a mere contact. Energies count from the surface before the step, with any arriving gas far away. An imaginary wavenumber is from DFT's curvature along a direction that the optimiser's model gave, so its size is a lower limit. Stiff vibrations are the harmonic ones above 1300 cm⁻¹, of the atoms around the reacting bonds alone. Atoms' moments are Hirshfeld's. Where a molecule has no bound empty level, its LUMO is a state of its box. A d band's centre is taken from 10 eV below the Fermi level to 5 eV above. The dipole is the whole cell's, and is positive where its positive end is on top.", "in_order": [{"state": "the surface before the step", "is": "a minimum", "bonded_neighbours_Å": {"Ta74": "N58 2.12, N90 2.15, N89 2.19, N86 2.20, N85 2.38", "N89": "Ta73 2.19, Ta74 2.19, Ta78 2.21, Ta77 2.21, Ta46 2.36"}, "bader_charges_e": {"Ta74": 1.82, "N89": -1.76}, "moments_muB": {"cell": 0.12, "Ta74": -0.01, "N89": 0.0}, "work_function_eV": 3.34, "d_band_centres_from_the_fermi_level_eV": {"Ta74": -0.03}, "dipole_e_Å": 0.33}, {"state": "the arriving gas", "is": "a molecule of H₂O", "lengths_Å": {"H98–O97": 0.96}, "stiff_vibrations_per_cm": [1642, 3811, 3913], "bonded_neighbours_Å": {"O97": "H98 0.96, H99 0.96", "H98": "O97 0.96"}, "bader_charges_e": {"O97": -1.13, "H98": 0.57}, "homo_lumo_gap_eV": {"r²SCAN+rVV10": 7.22}}, {"state": "the path's start", "is": "a minimum", "energy_eV": -1.1, "lengths_Å": {"H98–O97": 0.98, "H98–N89": 2.13, "O97–Ta74": 2.26}, "stiff_vibrations_per_cm": [1591, 3483, 3724], "bonded_neighbours_Å": {"Ta74": "N58 2.20, N90 2.24, N89 2.24, N85 2.26, N86 2.29, O97 2.26", "N89": "Ta77 2.13, Ta78 2.15, Ta73 2.16, Ta74 2.24", "O97": "H99 0.97, H98 0.98, Ta74 2.26", "H98": "O97 0.98"}, "bader_charges_e": {"Ta74": 1.87, "N89": -1.68, "O97": -1.2, "H98": 0.61, "sum over the atoms from the gas": 0.0}, "moments_muB": {"cell": -0.14, "Ta74": 0.01, "N89": 0.0, "O97": 0.0, "H98": 0.0}, "work_function_eV": 3.1, "dipole_e_Å": 0.6}, {"state": "the saddle", "is": "a saddle", "energy_eV": -0.81, "lengths_Å": {"H98–O97": 1.21, "H98–N89": 1.33, "O97–Ta74": 2.15}, "imaginary_wavenumber_per_cm": 1237, "stiff_vibrations_per_cm": [1321, 1549, 3785], "bonded_neighbours_Å": {"Ta74": "O97 2.15, N90 2.25, N85 2.25, N58 2.25, N86 2.28, N89 2.34", "N89": "H98 1.33, Ta77 2.15, Ta78 2.20, Ta73 2.24, Ta74 2.34", "O97": "H99 0.96, H98 1.21, Ta74 2.15", "H98": "O97 1.21, N89 1.33"}, "bader_charges_e": {"Ta74": 1.88, "N89": -1.64, "O97": -1.22, "H98": 0.55, "sum over the atoms from the gas": -0.09}, "moments_muB": {"cell": 0.14, "Ta74": 0.0, "N89": 0.0, "O97": 0.0, "H98": 0.0}, "work_function_eV": 3.29, "dipole_e_Å": 0.48, "other_bonds_since_the_reactants": "Ta46–N89 parted"}, {"state": "the path's end", "is": "a minimum", "energy_eV": -1.75, "lengths_Å": {"H98–O97": 2.35, "H98–N89": 1.03, "O97–Ta74": 1.96}, "stiff_vibrations_per_cm": [3275, 3804], "bonded_neighbours_Å": {"Ta74": "O97 1.96, N85 2.25, N90 2.25, N89 2.31, N86 2.32, N58 2.36", "N89": "H98 1.03, Ta77 2.18, Ta78 2.25, Ta73 2.27, Ta74 2.31", "O97": "H99 0.96, Ta74 1.96", "H98": "N89 1.03"}, "bader_charges_e": {"Ta74": 2.05, "N89": -1.52, "O97": -1.2, "H98": 0.36, "sum over the atoms from the gas": -0.28}, "moments_muB": {"cell": -0.05, "Ta74": 0.0, "N89": 0.0, "O97": 0.0, "H98": 0.0}, "work_function_eV": 3.32, "dipole_e_Å": 0.45, "other_bonds_since_the_reactants": "Ta46–N89 parted"}]}, "structures": {"about": "Positions in Å of the reacting groups and the atoms that hold them, with the vacuum along +z. The slab is periodic in its plane, so two bonded atoms may be printed a cell apart. The minima and saddles are r²SCAN+rVV10's.", "the path's start": "N58 10.82 7.56 8.07; Ta73 10.99 4.75 10.23; Ta74 10.94 7.70 10.27; Ta77 13.83 4.77 10.24; Ta78 13.82 7.64 10.26; N85 9.26 6.19 10.37; N86 9.33 9.32 10.35; N89 12.42 6.18 10.99; N90 12.45 9.33 10.55; O97 10.85 7.77 12.52; H98 11.56 7.13 12.69; H99 11.17 8.63 12.83", "the saddle": "N58 10.81 7.59 8.07; Ta73 10.98 4.74 10.24; Ta74 10.92 7.72 10.31; Ta77 13.82 4.76 10.26; Ta78 13.81 7.65 10.26; N85 9.27 6.19 10.40; N86 9.30 9.32 10.33; N89 12.45 6.16 11.14; N90 12.46 9.32 10.59; O97 10.97 7.55 12.45; H98 11.85 6.76 12.17; H99 11.33 8.31 12.91", "the path's end": "N58 10.81 7.59 8.13; Ta73 10.99 4.76 10.24; Ta74 10.95 7.65 10.48; Ta77 13.86 4.74 10.23; Ta78 13.82 7.65 10.27; N85 9.25 6.19 10.35; N86 9.33 9.30 10.32; N89 12.50 6.12 11.25; N90 12.45 9.33 10.48; O97 10.79 7.74 12.43; H98 12.50 6.13 12.28; H99 10.20 8.42 12.78"}, "notes_on_the_results": {"doubts": ["The program warned of the electronic state or energy of the lowest product (changed order, unconfirmed state).", "The program warned of the lowest product in rev-vdW-DF2 (density in vacuum).", "The program warned of the lowest product in RPBE (density in vacuum).", "The program warned of the electronic state or energy of the path's start (changed order, unconfirmed state).", "The program warned of the electronic state or energy of the saddle (changed order, unconfirmed state).", "The program warned of the electronic state or energy of the path's end (changed order)."]}, "run_times": ["search for the step's paths with the learned potential PET-MAD and D3(BJ) (99 atoms): 1,112 s on 16 vCPUs (AMD EPYC).", "first guesses at the step's saddles with the learned potential PET-MAD and D3(BJ) (99 atoms): 180 s on 16 vCPUs (AMD EPYC).", "searches for saddles and their ends with a learned potential, and not DFT, 3 runs (99 atoms): 6 to 33 s each on one shared H100.", "turning groups about their bonds, with no energies: 3 s on 4 vCPUs (AMD EPYC).", "relaxations with a learned potential, and not DFT, 2 runs (99 atoms): 36 to 38 s each on one shared H100.", "checks of the proposed structures with the learned potential PET-MAD and D3(BJ), 2 runs (99 atoms): 28 to 252 s each on 8 vCPUs (AMD EPYC).", "r²SCAN+rVV10 relaxation in our DFT code, with the learned potential PET-MAD choosing the steps (96 atoms): 1,694 s on 16 vCPUs (Intel Xeon).", "r²SCAN+rVV10 single point in our DFT code, with a search for lower electronic states (96 atoms): 7,808 s on 16 vCPUs (AMD EPYC).", "r²SCAN+rVV10 relaxation of a molecule in our DFT code, with the learned potential PET-MAD choosing the steps (3 atoms): 12 s on 8 vCPUs (AMD EPYC).", "r²SCAN+rVV10 single point of a molecule in our DFT code, with a search for lower electronic states (3 atoms): 15 s on 8 vCPUs (AMD EPYC).", "r²SCAN+rVV10 search for saddles and their ends in our DFT code, with the learned potential PET-MAD choosing the steps (99 atoms): 33,599 s on 32 vCPUs (AMD EPYC).", "r²SCAN+rVV10 single point in our DFT code, with a search for lower electronic states, 10 runs (99 atoms): 1,720 to 6,413 s each on 32 vCPUs (AMD EPYC, Intel Xeon).", "r²SCAN+rVV10 relaxation in our DFT code, with the learned potential PET-MAD choosing the steps, 7 runs (99 atoms): 3,283 to 11,181 s each on 32 vCPUs (AMD EPYC, Intel Xeon).", "search for the lowest product with the learned potential PET-MAD and D3(BJ) (99 atoms): 241 s on 16 vCPUs (Intel Xeon).", "rev-vdW-DF2 single point in our DFT code, with a search for lower electronic states, 2 runs (96 to 99 atoms): 413 to 724 s each on 32 vCPUs (AMD EPYC 9755, Intel Xeon).", "RPBE single point in our DFT code, with a search for lower electronic states, 2 runs (96 to 99 atoms): 1,086 to 2,366 s each on 32 vCPUs (Intel Xeon).", "rev-vdW-DF2 single point of a molecule in our DFT code, with a search for lower electronic states (3 atoms): 11 s on 8 vCPUs (AMD EPYC).", "RPBE single point of a molecule in our DFT code, with a search for lower electronic states (3 atoms): 6 s on 8 vCPUs (AMD EPYC).", "rev-vdW-DF2 single points on 3 structures in our DFT code, with a search for lower electronic states (99 atoms): 1,648 s on 32 vCPUs (Intel Xeon 6975P-C).", "RPBE single points on 3 structures in our DFT code, with a search for lower electronic states (99 atoms): 3,774 s on 32 vCPUs (Intel Xeon 6975P-C).", "r²SCAN+rVV10 force constants by finite differences in our DFT code, 3 runs (99 atoms): 13,605 to 16,904 s each on 32 vCPUs (Intel Xeon).", "r²SCAN+rVV10 force constants by finite differences in our DFT code (3 atoms): 35 s on 8 vCPUs (AMD EPYC).", "r²SCAN+rVV10 force constants by finite differences in our DFT code (96 atoms): 2,974 s on 16 vCPUs (AMD EPYC)."]}